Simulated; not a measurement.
{"formula": "CaLaZn3", "space_group": "Cmcm", "property": "electric field gradients and quadrupole couplings", "method": {"name": "r²SCAN", "program": "dft", "known_error": "In our tests on 74 crystals, 83 quadrupole couplings of various elements lay typically 10% from the measured ones, and within 25% four times in five, though small ones can be far off."}, "notes": ["The gradients are for atoms at rest. Vzz is the tensor's principal value of largest size. A coupling is the size of eQVzz/h, for the isotope's tabulated quadrupole moment Q (Stone, IAEA, INDC(NDS)-0833, 2021). A site's number counts its element's sites in the structure's order."], "caution": "Some of these results are doubtful; see the notes after them.", "values": {"sites": {"Ca": {"Vzz_1e21_V_per_m2": 0.43, "asymmetry": 0.94, "isotope": "43Ca", "quadrupole_coupling_size_MHz": 0.424, "highest_NQR_line_MHz": 0.082}, "La": {"Vzz_1e21_V_per_m2": 2.06, "asymmetry": 0.17, "Vzz_axis": "along b", "isotope": "139La", "quadrupole_coupling_size_MHz": 10.3, "highest_NQR_line_MHz": 2.19}, "Zn1": {"Vzz_1e21_V_per_m2": 6.65, "asymmetry": 0.37, "isotope": "67Zn", "quadrupole_coupling_size_MHz": 19.6, "highest_NQR_line_MHz": 5.74}, "Zn2": {"Vzz_1e21_V_per_m2": 7.55, "asymmetry": 0.02, "isotope": "67Zn", "quadrupole_coupling_size_MHz": 22.3, "highest_NQR_line_MHz": 6.69}, "Zn3": {"Vzz_1e21_V_per_m2": 7.3, "asymmetry": 0.18, "isotope": "67Zn", "quadrupole_coupling_size_MHz": 21.5, "highest_NQR_line_MHz": 6.42}}}, "structure": {"cell": {"a": 3.879, "b": 27.327, "c": 4.562}, "sites": [["Ca", "4c", 0, 0.2062, 0.25], ["La", "4c", 0, 0.9275, 0.25], ["Zn", "4c", 0, 0.3317, 0.25], ["Zn", "4c", 0, 0.5236, 0.25], ["Zn", "4c", 0, 0.6188, 0.25]], "relaxed_in": "r²SCAN", "starting_structure": "a calculated one from the Alexandria database"}, "ground_state": {"method": "r²SCAN", "program": "dft", "energy_above_hull_meV_per_atom": 26, "magnetic_order": "none"}, "notes_on_the_results": {"notes": ["At Ca, Zn1, Zn2 and Zn3, a coarser mesh of k-points may change the gradient by up to a quarter, or by 0.04 × 10²¹ V/m² where it is small.", "Where the asymmetry is near 1, Vzz's sign and axis say little."]}, "run_times": {"this_property": ["r²SCAN single point with electric field gradients, 2 runs (10 atoms): 15 s (880 k-points) and 35 s (2,250 k-points) on 16 vCPUs (AMD EPYC)."]}}